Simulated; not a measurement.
{"formula": "NiRh7", "space_group": "Fm-3m", "property": "optical response and colour of a metal", "method": {"name": "r²SCAN", "program": "dft", "known_error": "In our tests on 21 metals, its reflectance near 633 nm missed the measured one by 4 percentage points in the median, but by 19 to 28 in copper, TiN and AuAl₂, and in an earlier test by 38 in VN."}, "notes": ["The spectrum is that of independent particles, without local fields or spin–orbit coupling. The free electrons' damping isn't calculated, but taken as 0.1 eV. The transitions between bands are smeared by 0.1 eV, and their lifetimes, which would smooth peaks and dips, are left out.", "A reflectance is a flat surface's at normal incidence, and the colour is that of its mirror reflection in daylight. They and ε are means over polarisations. The film is free-standing and has that mean ε, and the sunlight is AM1.5G. The sphere is far smaller than the wavelength, and a value for a range is a mean over photon energy. The dip is the lowest clear local minimum from 390 to 750 nm, and its place is only rough.", "These are the figures of the magnetic order that is given, and can change much with that order. The plasma energy and colour can be far off if the moments are false.", "The lowest plasmon is taken as the first energy at which ε₁ rises through zero with an ε₂ under 2, or under 5 if that zero is sharp. The strongest peak of energy loss can lie far higher. Over 8 eV ε₁ often grazes zero, so the plasmon can be many eV wide, and another zero could have counted. Its energy hasn't been tested against measurement.", "The remaining notes are on the crystal's structure and ground state.", "r²SCAN can give a metal moments that are too large, or that the real one lacks, and can choose the wrong order."], "values": {"unscreened_plasma_energy_of_free_electrons_eV": 8.29, "lowest_plasmon_eV": 8.95, "interband_onset_eV": null, "reflectance_percent": {"450 nm": 77, "550 nm": 80, "633 nm": 82, "650 nm": 82}, "permittivity_at_633_nm": {"ε1": -36, "ε2": 29}, "dip_in_reflectance": {"wavelength_nm": 400, "reflectance_percent": 73}, "interband_ε2": {"0.5 eV": 122, "0.75 eV": 76, "1 eV": 60, "1.25 eV": 50, "1.5 eV": 45, "2 eV": 27, "3 eV": 14, "5 eV": 4.0}, "plasmonic_quality_−ε1/ε2_at_633_nm": 1.2, "colour_CIELAB": {"L*": 92, "a*": 0, "b*": 3, "C*": 3}, "sunlight_absorbed_by_an_opaque_piece_percent": 17, "daylight_through_a_10_nm_film_percent": 12, "absorption_of_a_small_sphere_in_water_um2_per_um3": {"400 to 700 nm": 7.2, "700 to 1350 nm": 1.6}, "mean_interband_ε2_from_800_to_2500_nm": 65}, "structure": {"cell": {"a": 7.553}, "sites": [["Ni", "4a", 0, 0, 0], ["Rh", "4b", 0.5, 0.5, 0.5], ["Rh", "24d", 0, 0.25, 0.25]], "relaxed_in": "r²SCAN", "starting_structure": "a calculated one from the Alexandria database"}, "ground_state": {"method": "r²SCAN", "program": "dft", "energy_above_hull_meV_per_atom": 18, "magnetic_order": "ferromagnetic"}, "notes_on_the_results": {"notes": ["With the transitions between bands, the lowest plasmon lies at 8.95 eV, where the mean ε₁ rises through zero and ε₂, with the free electrons' part, is 1.4.", "The mean ε₂ of the transitions between bands is already over 1 at 0.3 eV, the lowest energy that is looked at, so no onset is given. A clear window, in which it stays under 1 just above the plasmon, is looked for only where the plasmon lies under 5 eV.", "The absorption of a small sphere of it in water has no strong, clear peak between 0.5 and 5 eV, but rises to 102 μm² per μm³ by 5 eV. The sphere's plasmon needs ε₁ near −3.5 and a small ε₂."]}, "run_times": {"this_property": ["r²SCAN single point with independent-particle optics (8 atoms, 9×9×9 k-mesh, 148 bands, k·p interpolation between the k-points, spin-polarised): 2.2 min on 4 vCPUs (AMD EPYC)."]}}